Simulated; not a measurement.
{"formula": "CaNbB4", "space_group": "P6/mmm", "property": "relaxed structure and formation energy", "method": {"name": "r²SCAN", "program": "dft", "known_error": "On alloys and other crystals with few anions or none in our tests, it missed measured formation enthalpies by 0.05 eV per atom and volumes by 1.5% on average. Its competing phases and elements may have used any of our builds. Put on one zero, their energies agreed within 0.13 meV per atom in nine of ten, but about one magnetic run in fifty ended in another state."}, "notes": ["A learned potential took the relaxation's first steps, and DFT finished it. No distortion of lower symmetry was looked for, except any that an order of spins or orbitals brings, so the crystal may be unstable against one.", "The hull is built from a list of measured and predicted phases of these elements, in the same method. Most of those were relaxed by a learned potential and then loosely by DFT, which in a few left the potential's cell as it was.", "In our tests the cohesive energies of 22 transition metals missed by 0.4 eV per atom on average, and a compound carries its elements' errors in proportion.", "The states at the Fermi level are averaged over about 0.1 eV.", "The formation energy is relative to fcc Ca, bcc Nb and α-rhombohedral B.", "Our list of phases has no other structure of this formula, so none was compared."], "values": {"formation_energy_eV_per_atom": -0.591, "energy_above_hull_meV_per_atom": 1, "cohesive_energy_eV_per_atom": 6.14, "band_gap_eV": 0.0, "states_at_fermi_level_per_eV_per_atom": 0.35, "unenhanced_sommerfeld_coefficient_mJ_per_K2_per_mol_of_atoms": 0.81, "density_g_per_cm3": 4.67, "volume_Å3_per_atom": 10.45, "magnetic_order": "none", "dimensions_of_bonding": 3, "is_polar": false, "nearest_neighbours_Å": {"B–B": 1.8, "Nb–B": 2.46, "Ca–B": 2.74}, "neighbours": {"Ca": "12 B at 2.74 Å and 6 Ca at 3.11 Å", "Nb": "12 B at 2.46 Å and 6 Nb at 3.11 Å", "B": "3 B at 1.80 Å, 3 Nb at 2.46 Å and 3 Ca at 2.74 Å"}, "shortest_distances_of_other_pairs_Å": {"Ca–Nb": 3.74}, "lowest_mixture_of_other_formulas": [{"formula": "CaNb2B6", "space_group": "P6/mmm", "share_of_atoms": 0.75, "formation_energy_eV_per_atom": -0.66, "structure_is_from": "our own calculations"}, {"formula": "CaB4", "space_group": "P4/mbm", "share_of_atoms": 0.208, "formation_energy_eV_per_atom": -0.466, "structure_is_from": "the Materials Project"}, {"formula": "Ca", "share_of_atoms": 0.042}], "energy_above_that_mixture_meV_per_atom": 1}, "structure": {"cell": {"a": 3.109, "c": 7.49}, "sites": [["Ca", "1a", 0, 0, 0], ["Nb", "1b", 0, 0, 0.5], ["B", "4h", "1/3", "2/3", 0.2762]], "relaxed_in": "r²SCAN", "before_relaxation": {"source": "a calculated one, made by putting other elements into a structure from the Materials Project or the Crystallography Open Database and relaxing it with the learned potential PET-OMat", "space_group": "P6/mmm", "cell": {"a": 3.136, "c": 7.44}, "sites": [["Ca", "1a", 0, 0, 0], ["Nb", "1b", 0, 0, 0.5], ["B", "4h", "1/3", "2/3", 0.2758]]}}, "notes_on_the_results": {"notes": ["The relaxed crystal is itself among the listed phases, one from OQMD.", "No lower state came from starting with parallel or opposed spins."]}, "run_times": {"relaxation_and_ground_state": ["The learned potential PET-MAD, first guess at the structure, which DFT may not use (6 atoms): 13 s on 4 vCPUs (AMD EPYC).", "r²SCAN single point, 9 runs: from 5 s (6 atoms, 605 k-points, light settings) to 9 s (12 atoms, 363 k-points, spin-polarised, light settings) on 4 vCPUs (AMD EPYC), summing to 56 s.", "r²SCAN single point, 2 runs (12 atoms, spin-polarised, light settings): 5 s (360 k-points) and 8 s (432 k-points) on 16 vCPUs (AMD EPYC).", "r²SCAN relaxation (6 atoms, 720 k-points, 7 steps): 7 s on 4 vCPUs (AMD EPYC).", "r²SCAN single point with band energies (6 atoms, 1,014 k-points, bands at 260 k-points): 6 s on 4 vCPUs (AMD EPYC).", "Together these used 8.9 vCPU-minutes."]}}